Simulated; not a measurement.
{"property": "capture of carriers at a defect's level", "host": "monoclinic HfO₂", "formula": "HfO2", "space_group": "P2_1/c", "defect": "Lu on a site of Hf next to Sr on a site of Hf", "symbol": "Lu_Hf–Sr_Hf", "level": "(-1/-2)", "method": "Every value is calculated by DFT, and not measured, in our plane-wave PAW DFT code. Each is under its method's name: the screened hybrid HSE06; DD-r²SCAN, which is r²SCAN with a share of 1/ε∞ = 0.22 of unscreened exact exchange; the middle-range hybrid HISS; or plain r²SCAN, whose gap is too narrow. The cell has 144 sites, on r²SCAN's lattice, with one mean-value k-point and smooth cutoffs centred on 510 eV (HSE06 and HISS) and 540 eV (DD-r²SCAN and r²SCAN). Each charge's start came from a search of many sites, shapes and spins in r²SCAN and HSE06, on an earlier build. HSE06 relaxed those starts. To find two states that a downhill path joins, one charge's structure is then given the other charge and relaxed. Each method relaxed both states at those spins, and followed each along the line through the minima, with closed shells kept unpolarised. Lower electronic states were searched for at both minima's structures, and not at the other points. The points take a looser SCF tolerance than the default, which moved a test's energy by under 0.2 meV. Where the carrier leaves its orbital on the defect, the difference of the two curves is extended as a straight line. Levels have Kumagai and Oba's correction (Phys. Rev. B 89, 195205), and count from that method's own band edges. The ions beyond the cell are added, as a second vibration that a point charge displaces, to the relaxation energies, Huang–Rhys factors, light, barriers and cross-sections. Cross-sections follow Alkauskas, Yan and Van de Walle (Phys. Rev. B 90, 075202), on each method's anharmonic curves. All take HSE06's electron–phonon coupling with the bands within 26 meV of the edge, uncorrected for the cell's charge, and a point charge's Sommerfeld factor at HSE06's harmonic mean mass. That analysis is by our own code. There is no spin–orbit coupling, dispersion term, vibrational entropy or narrowing of the gap by vibrations.", "lab_check": {"result": "This kind missed most of the marks that were set before it was compared with measurements. Only its levels passed. The figures are HSE06's, mostly for Si, Ge and GaN, and no gate oxide or silicon nitride was checked.", "levels": "Passed in HSE06 and DD-r²SCAN, and missed in the other two. 55 of 57 were found, and missed by 0.13 eV on average (10% of the gap), and by up to 0.67. DD-r²SCAN's missed by 0.13, HISS's by 0.18 and r²SCAN's by 0.28. Differences within a host missed by 0.14 eV, which is 90% of their mean size, though those over 0.2 eV had the right sign in 93% of pairs. The only three in oxides (Ga₂O₃ and ZnO) were all about 0.4 eV too shallow (34 to 71% of their depth). HSE06's gaps of GaN and AlN are 8% too narrow, and the other hybrids' 5 to 16% too wide. Oxides' gaps may be further off.", "relaxation_energies": "Missed. 20 were too large by 0.17 eV on average (53% of the measured mean), as an offset and not a factor, and the other hybrids' were larger still. In GaN about 0.07 eV of that comes from how the measured ones are defined. Changes within a host were good to 28%, and those over 0.1 eV had the right sign in 96% of pairs. Ten phonon energies were 37% too low, largely as they leave out the ions beyond the cell.", "light": "Missed. All 16 energies were too low, by 0.45 eV on average (17%; DD-r²SCAN's missed by 12% and HISS's by 11%) and by up to 1.3 in ZnO, though changes over 0.2 eV within a host all had the right sign. Ten widths in GaN were within 11% on average, but their order was unreliable.", "cross_sections": "Missed badly. 30 of 44 got a value. The 16 that release under three times their relaxation energy were off by a median factor of 10, and by up to 10⁵. The other 14 were off by a median factor of about 6,000, and by up to 10¹⁰ or more, nearly all too low, as were all 7 at attractive centres.", "barriers": "Missed. The cross-sections' own had a value for only 11, which missed by 0.02 eV on average, or as much as their size. Of the 16 classical barriers on the curves, 8 were under 0.1 eV, and the rest were 0.12 to 2.3 eV. So a high barrier or a small cross-section here doesn't show that the real capture is slow."}, "known_error": "A random sample, of 69 levels of 25 defects, was repeated in HSE06 in a cell about twice as large, at one k-point. In gaps over 2 eV the levels moved by 0.3% of the gap on average, the relaxation energies by 1.5% of their mean and the barriers by 5% of theirs. In narrower gaps those were 1.3%, 7% and 27%, the last mostly in a few cases. Cross-sections typically moved under twofold, but at worst by over 10⁵ (in Ge). By the later, fuller set of those repeats, about one in nine distances between the minima, and one in seven Huang–Rhys factors, moved by 10% or more. Searching 26 crossings in all coordinates changed their barriers by about 20% of their mean, and lowered 5 by over 0.1 eV. In a small cell, VASP's HSE06 repeated 172 sums of the two relaxation energies to 0.3% of their mean in the wider gaps, and to 0.5% in the narrower. In one more it ended in another electronic state, and was 55% higher. A barrier that rests on an extended curve is rough. Searching 61 defects again, with three times the random moves, found a lower state at 7 of their 183 stable charges (4%).", "definitions": "Q is the mass-weighted distance along the straight line from the higher charge's minimum (x = 0) to the lower's (x = 1). A charge's relaxation energy is its energy at the other's structure above its own minimum. Its phonon energy is from the cell's curvature along Q about that minimum, and its Huang–Rhys factor counts the phonons in its relaxation. A barrier on the curves is the least classical energy at which the two states meet, with the carrier at its band's edge. Tunnelling or a crossing off the line can make a real activation energy far lower, and a repulsive centre's field adds to it. Marcus's is (released − λ)²/4λ, for the mean relaxation energy λ, where the two are within twofold. A capture is inverted if it releases more than the final charge's relaxation energy. Light's energies are vertical ones, between the level and that band's edge. They're given where they lie in the gap and both charges keep the carrier on the defect, and don't show that it glows. A width is at half height, for a Gaussian. It takes one vibration along the line for all those in the cell, and so is narrower than they would give wherever soft and stiff ones both take part. A cross-section is for direct capture by many phonons alone, into one final structure, and is the coefficient over √(3kT/m), with the density-of-states mass. It leaves out capture through excited or hydrogen-like states, other vibrations, Auger capture and light, so a real one can be far larger. The carrier is taken to be in its band, though many oxides trap holes by themselves. A host's atom between the sites, with an empty site beside it, has sometimes just swung aside by about 1 Å, with its bonds whole. A small v is a vacancy.", "notes_with_values_in_HSE06_unless_they_name_another_method": ["In this host HSE06 traps a hole with no defect, about 0.11 eV from its band's edge. So a defect binds one only by as much as its level is deeper than that.", "Some of these results are doubtful; see the notes after them."], "band_gap_eV": {"HSE06": 5.72, "DD-r²SCAN": 6.58, "HISS": 6.58, "r²SCAN": 4.59}, "level_above_valence_band_eV": {"HSE06": 1.46, "DD-r²SCAN": 1.73, "HISS": 2.02, "r²SCAN": 0.47}, "distance_between_the_minima_u½Å": {"HSE06": 4.64, "DD-r²SCAN": 4.74, "HISS": 4.91, "r²SCAN": 4.86}, "longest_move_of_an_atom_Å": {"HSE06": 0.45, "DD-r²SCAN": 0.47, "HISS": 0.51, "r²SCAN": 0.45}, "part_of_each_relaxation_energy_from_ions_beyond_the_cell_eV": 0.28, "states": [{"charge": -1, "net_spin_μB": 0, "structure_in_HSE06": "One Lu lies 0.35 Å from a 7-fold site of Hf, with 7 O at 2.08 to 2.55 Å. One Sr lies 0.31 Å from a 7-fold site of Hf, with 7 O at 2.26 to 2.63 Å. Those two atoms are 3.85 Å apart. Of the host's other atoms, these have drawn together: O–O from 2.53 to 1.47 Å and O–Hf from 3.57 to 2.80 Å.", "relaxation_energy_eV": {"HSE06": 2.12, "DD-r²SCAN": 2.27, "HISS": 2.87, "r²SCAN": 0.96}, "phonon_energy_meV": {"HSE06": 49, "DD-r²SCAN": 49, "HISS": 52, "r²SCAN": 43}, "Huang_Rhys_factor": {"HSE06": 41.0, "DD-r²SCAN": 44.0, "HISS": 54.0, "r²SCAN": 19.0}}, {"charge": -2, "net_spin_μB": 1, "structure_in_HSE06": "One Lu lies on a 7-fold site of Hf, with 7 O at 2.12 to 2.45 Å. One Sr lies on a 7-fold site of Hf, with 7 O at 2.27 to 2.48 Å. Those two atoms are 3.90 Å apart.", "relaxation_energy_eV": {"HSE06": 4.26, "DD-r²SCAN": 4.39, "HISS": 4.72, "r²SCAN": 3.9}, "phonon_energy_meV": {"HSE06": 31, "DD-r²SCAN": 30, "HISS": 30, "r²SCAN": 27}, "Huang_Rhys_factor": {"HSE06": 130.0, "DD-r²SCAN": 140.0, "HISS": 150.0, "r²SCAN": 140.0}}], "electron_capture": {"reaction": "Lu_Hf–Sr_Hf(-1) + e⁻ → Lu_Hf–Sr_Hf(-2)", "centre": "repulsive", "energy_released_eV": {"HSE06": 4.26, "DD-r²SCAN": 4.85, "HISS": 4.56, "r²SCAN": 4.12}, "barrier_rests_on_an_extended_curve_in": "DD-r²SCAN and r²SCAN", "barrier_on_the_curves_eV": {"HSE06": 0.0, "DD-r²SCAN": 0.01, "HISS": 0.0, "r²SCAN": 0.0}, "Marcus's_barrier_eV": {"DD-r²SCAN": 0.17, "HISS": 0.04}, "emitted_light_eV": {"DD-r²SCAN": 0.46, "r²SCAN": 0.22}, "no_cross_section": "No usable electron–phonon coupling was obtained."}, "hole_capture": {"reaction": "Lu_Hf–Sr_Hf(-2) + h⁺ → Lu_Hf–Sr_Hf(-1)", "centre": "attractive", "energy_released_eV": {"HSE06": 1.46, "DD-r²SCAN": 1.73, "HISS": 2.02, "r²SCAN": 0.47}, "barrier_rests_on_an_extended_curve_in": "r²SCAN", "barrier_on_the_curves_eV": {"r²SCAN": "0.2 to 0.4, by where the extension begins"}, "Marcus's_barrier_eV": {"DD-r²SCAN": 0.19, "HISS": 0.21}, "absorbed_light_that_frees_the_carrier_eV": {"DD-r²SCAN": 6.12, "r²SCAN": 4.37}, "doubts_on_the_cross_section": "An attractive centre often captures much faster through its hydrogen-like states.", "direct_multiphonon_cross_section_at_300_K_cm²": {"HSE06": 3.6e-16, "DD-r²SCAN": 4e-15, "HISS": 4.7e-16}, "its_range_among_the_hybrids_in_decades": 1.0, "in_HSE06": {"coupling_eV_per_u½Å": 0.0084, "coupling_taken_at": "Lu_Hf–Sr_Hf(-1)", "Sommerfeld_factor_at_300_K": 30.0, "coefficient_at_300_K_cm³_per_s": 2.4e-09, "cross_section_cm²": {"150 K": 3.5e-17, "450 K": 1.1e-15}, "its_activation_energy_near_300_K_eV": 0.08}}, "agreement_between_methods": {"the_level_lies": {"in the gap's lower half": "HSE06, DD-r²SCAN, HISS and r²SCAN"}, "the_lower_barrier_on_the_curves_is": {"the electron's": "HSE06, DD-r²SCAN and HISS"}, "the_electron's_capture_is": {"not inverted": "HSE06 and HISS", "inverted": "DD-r²SCAN and r²SCAN"}, "the_hole's_capture_is": {"not inverted": "HSE06, DD-r²SCAN, HISS and r²SCAN"}, "range_of_λ_among_the_hybrids_as_percent_of_its_mean": 18}, "atoms_in_HSE06": {"orbital_that_takes_the_carrier": "By Löwdin's projections at x = 0.5 and one k-point, which can make like atoms differ, it has 46% on O3 (mostly p) and 40% on O12 (mostly p), and 3% on the half of the atoms that is furthest from the defect.", "bonds_and_near_distances_that_change_most_Å_from_-1_to_-2": ["O3–O12 1.468 → 2.123", "O3–Sr1 2.632 → 2.340", "Hf2–O12 2.398 → 2.163", "O3–Hf1 2.799 → 2.956", "O12–Lu1 2.549 → 2.448", "O13–Sr1 2.561 → 2.469"], "columns": "atom | place at x = 0, in Å from the defect's middle | move to x = 1, in Å | moments at x = 0 and 1, in μB | Bader charges likewise", "nearest_atoms": ["Lu1 | 1.36 -1.33 -0.29 | 0.01 0.14 0.13 | 0.00 0.01 | 2.21 2.22", "Sr1 | -1.36 1.33 0.29 | -0.12 0.08 0.02 | 0.00 0.04 | 1.61 1.60", "O1 | -0.59 -2.06 -0.35 | 0.05 -0.02 -0.01 | 0.00 0.00 | -1.39 -1.38", "O2 | 2.53 -2.73 -1.37 | -0.04 0.04 0.03 | 0.00 0.00 | -1.41 -1.41", "O3 | 1.05 0.43 0.88 | -0.35 0.20 -0.20 | 0.00 0.58 | -0.74 -0.99", "O4 | 0.45 -0.29 -1.98 | 0.07 -0.08 -0.07 | 0.00 0.00 | -1.39 -1.37", "O5 | 2.06 -2.56 1.39 | -0.01 -0.03 0.00 | 0.00 0.00 | -1.42 -1.42", "O6 | -0.34 3.22 -0.41 | -0.03 0.04 0.01 | 0.00 0.00 | -1.35 -1.35", "O7 | 2.95 0.08 -1.14 | 0.02 0.01 0.00 | 0.00 0.00 | -1.42 -1.42", "O8 | -2.38 -0.08 -1.23 | 0.01 0.00 0.00 | 0.00 0.00 | -1.40 -1.40", "O9 | -0.80 2.19 2.46 | 0.01 0.00 0.01 | 0.00 0.01 | -1.35 -1.35", "O10 | -2.77 -0.16 1.58 | -0.03 0.00 0.01 | 0.00 0.00 | -1.40 -1.40", "O11 | -2.75 2.64 -1.38 | -0.03 0.02 -0.02 | 0.00 0.00 | -1.40 -1.41", "O12 | 2.33 0.15 1.54 | 0.18 -0.10 0.07 | 0.00 0.32 | -0.79 -1.22", "O13 | -3.21 2.71 1.42 | -0.04 0.02 0.01 | 0.00 0.01 | -1.40 -1.41", "Hf1 | 3.52 1.60 0.29 | -0.03 -0.06 0.05 | 0.00 0.00 | 2.76 2.77", "Hf2 | 3.12 -1.57 3.01 | 0.00 0.05 -0.04 | 0.00 0.02 | 2.75 2.76"]}, "curves_in_HSE06": {"columns": "x | Q in u½Å | the cell's energy in eV above its own minimum, of Lu_Hf–Sr_Hf(-1) | of Lu_Hf–Sr_Hf(-2). Brackets mark a point that the curve leaves out, as one charge's electrons are changing their state there or before it, and a dash one that wasn't obtained.", "points": ["-0.50 | -2.32 | 2.660 | –", "-0.39 | -1.83 | 1.448 | –", "-0.28 | -1.29 | 0.631 | –", "-0.19 | -0.86 | 0.251 | (4.837)", "0.00 | 0.00 | 0.000 | 3.976", "0.25 | 1.16 | 0.292 | 1.989", "0.50 | 2.32 | 0.900 | 0.763", "0.75 | 3.48 | 1.481 | 0.167", "1.00 | 4.64 | 1.836 | 0.000", "1.22 | 5.68 | (2.024) | 0.108", "1.53 | 7.11 | (2.298) | 0.564", "1.86 | 8.65 | – | 1.388", "2.19 | 10.19 | – | 2.704"]}, "host_crystal": {"primitive_cell_Å": ["5.1136 0.0000 -0.0068", "0.0000 5.1816 0.0000", "-0.8647 0.0000 5.2237"], "supercell_matrix": [[-1, 2, -1], [1, 2, 1], [2, -1, -1]], "nearest_image_Å": 12.4, "means_over_directions_in_r²SCAN": {"optical_permittivity": 4.55, "static_permittivity": 17.6, "mean_longitudinal_optical_phonon_meV": 83}, "masses_of_one_band_and_valley_in_HSE06": {"electron": {"density_of_states": 1.6, "harmonic_mean": 1.3}, "hole": {"density_of_states": 3.1, "harmonic_mean": 2.7}}}, "notes_on_the_results": {"notes_with_values_in_HSE06_unless_they_name_another_method": ["This Lu_Hf–Sr_Hf(-1) lies 0.46 eV above the lowest that was found at that charge, and so is metastable. The level between the two charges' lowest states is at 1.92 eV from the valence band's edge.", "At the other charge's structure Lu_Hf–Sr_Hf(-1) has a lower electronic state than the one whose values are given: by 0.70 eV in HSE06 (net spin 2 μB), 0.84 eV in DD-r²SCAN (net spin 0 μB), 0.92 eV in HISS (net spin 2 μB) and 0.45 eV in r²SCAN (net spin 2 μB).", "Lu_Hf–Sr_Hf(-2) is never the lowest charge (a negative U), by at least 0.22 eV: -1 and -3 are equal at 1.70 eV from the valence band's edge.", "In r²SCAN the relaxation energy of Lu_Hf–Sr_Hf(-1) is from a calculated point that the curves leave out, where the carrier has partly spread. The extended curve passes above it, at 1.16 eV, since the spreading lowers that point and the extension can overshoot."]}, "run_times": ["HSE06 relaxation and search for lower electronic states in our DFT code, 4 runs (144 atoms): 32 to 41 s each on one H100.", "HSE06 in our DFT code: both charges' relaxations, the points of both curves, and the searches for lower electronic states (144 atoms): 271 s on one H100.", "HSE06 relaxation of the perfect supercell, and band edges in the primitive cell, in our DFT code (144 atoms): 19 s on one H200.", "HSE06 electron–phonon couplings with the band edges in our DFT code (144 atoms): 72 s on one H100.", "DD-r²SCAN in our DFT code: both charges' relaxations, the points of both curves, and the searches for lower electronic states (144 atoms): 341 s on one H100.", "DD-r²SCAN relaxation of the perfect supercell, and band edges in the primitive cell, in our DFT code (144 atoms): 17 s on one H200.", "HISS in our DFT code: both charges' relaxations, the points of both curves, and the searches for lower electronic states (144 atoms): 445 s on one H100.", "HISS relaxation of the perfect supercell, and band edges in the primitive cell, in our DFT code (144 atoms): 49 s on one H200.", "r²SCAN in our DFT code: both charges' relaxations, the points of both curves, and the searches for lower electronic states (144 atoms): 1,540 s on 32 vCPUs (AMD EPYC 9755).", "r²SCAN relaxation of the perfect supercell, and band edges in the primitive cell, in our DFT code (144 atoms): 20 s on 32 vCPUs (AMD EPYC)."]}